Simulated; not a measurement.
{"formula": "Sr2Ag3", "space_group": "Immm", "property": "orbital make-up of the electronic states", "method": {"name": "r²SCAN, with Löwdin's projections of the states", "program": "our DFT code", "known_error": "In our tests on 61 crystals, our DFT code and VASP agreed within 0.05 eV on a centre and 1 point on a share nine times in ten, but another choice of orbitals often changes a share by 10 to 60% of itself, and typically moves a centre by 0.1 eV, or by 0.3 for an early metal's d and 0.7 for a metal's p."}, "notes": ["Our DFT code projects the states on free atoms' orbitals, made orthogonal by Löwdin's method, and our own script averages over energy, so counts and shares are approximate.", "A shell's centre is the mean energy of the middle 80% of its filled states, over all its element's atoms, and its marks are the means around their 10% and 90% points. Its count includes its share of the bonds, so a formally empty shell has one too.", "Energies are from the Fermi level, and states are counted down to −12 eV. A shell may have gaps between its marks, so its centre is a mean and needn't be a level. Weight in a distant band can pull a mark far out, and the centre too.", "Densities of states are of both spins, and are converged to about 5%, except beside narrow peaks and in dips. Those at the Fermi level are averaged over about 0.1 eV, so beside a steep edge they take in its tail.", "The empty d shell of Sr is projected on for the shares, and not for the counts.", "The d shell of Sr is wide enough to take in part of the neighbours' states, so its weight at the Fermi level can be too high."], "caution": "Some of these results are doubtful; see the notes after them.", "values": {"filled_shells": {"Ag 4d": {"electrons_per_atom": 9.9, "centre_eV": -4.9, "lower_mark_eV": -5.6, "upper_mark_eV": -4.1}}, "states_at_the_fermi_level_per_eV_per_atom": 0.39, "mean_states_per_eV_per_atom_in_ranges_from_the_fermi_level": {"−1.5 to 0 eV": 0.36, "−0.3 to 0 eV": 0.45, "0 to 0.3 eV": 0.38, "0 to 1.5 eV": 0.66}, "shares_at_the_fermi_level_percent": {"Sr 4d": 56, "Ag 4d": 5, "the rest": 40}, "states_at_the_fermi_level_per_eV_per_atom_of_its_element": {"Sr 4d": 0.55, "Ag 4d": 0.03}}, "structure": {"cell": {"a": 4.587, "b": 6.38, "c": 9.385}, "sites": [["Sr", "4i", 0, 0, 0.2946], ["Ag", "2b", 0, 0.5, 0.5], ["Ag", "4g", 0, 0.2727, 0]], "relaxed_in": "r²SCAN", "starting_structure": "a calculated one from the Open Quantum Materials Database"}, "ground_state": {"method": "r²SCAN", "program": "our DFT code", "energy_above_hull_meV_per_atom": 32, "magnetic_order": "none"}, "notes_on_the_results": {"notes": ["Within 1.5 eV of the Fermi level the density of states, per eV and atom and averaged over about 0.1 eV, is highest (0.94) at +1.15 eV. Within 1.5 eV of the Fermi level it is lowest (0.24) at −1.15 eV.", "The rest of the states lies in shells that aren't named, such as most elements' outer s, or in no orbital, as between the atoms. At the Fermi level it is so large that the named shells are a poor description. Most metals' empty p shells aren't projected on, so their neighbours' counts and shares take in part of that weight.", "The remaining notes are on the crystal's structure and ground state.", "Another structure of this formula, one from Alexandria in space group Cmcm, lies 15 meV per atom below the crystal."]}, "run_times": {"this_property": ["Our DFT code, r²SCAN single point with density of states, 2 runs (5 atoms, 10×10×10 k-mesh, 18×18×18 k-mesh for the density of states): 34 to 78 s each on 16 vCPUs (Intel Xeon).", "Of these, the runs added for the analysis of the shells (methods run: r²SCAN) used 21 vCPU-minutes.", "Of these, the runs added for the analysis of the Fermi level (methods run: r²SCAN) used 9.1 vCPU-minutes.", "A calculation may also rest on runs that weren't added for it."]}}